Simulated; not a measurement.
{"formula": "BaCaTi2N4", "space_group": "P4mm", "property": "phonon spectrum", "method": {"name": "harmonic phonons by finite displacements in r²SCAN", "program": "Our DFT code for the forces and phonopy 4.13 for the interpolation, with our own scripts for the force constants and sums", "known_error": "In our tests of r²SCAN, 11 of 136 crystals with a measured structure had an imaginary mode, and in 7 crystals whose lowest mode was at 20i to 73i cm⁻¹, VASP's lay within 9 cm⁻¹ of it."}, "notes": ["The force constants are from frozen waves at 8 distinct wavevectors, on a superlattice that is at least 11 Å across.", "The LO–TO splitting is from Born charges and ε∞ found by perturbation theory in our DFT code with r²SCAN.", "The optical frequencies at Γ are without the shift of the longitudinal modes.", "The zone's boundary is listed only where a wave doubles the cell.", "The dispersion's lines are in the reciprocal axes of the conventional cell, and run from Γ up to the wave that doubles the primitive cell. A point with * is interpolated, which is least sure for the lowest branches, and can make a real mode imaginary. At ζ = 0 the longitudinal modes have their shift for that direction.", "A negative frequency is an imaginary one."], "caution": "Some of these results are doubtful; see the notes after them.", "values": {"has_imaginary_modes": true, "most_imaginary_frequency_cm-1": -19, "most_imaginary_at": "Z", "highest_frequency_cm-1": 862, "optical_frequencies_at_gamma_cm-1": [65, 65, 116, 116, 134, 169, 204, 204, 300, 300, 312, 314, 365, 365, 411, 411, 542, 634, 634, 689, 816], "highest_longitudinal_frequency_at_gamma_cm-1": 862, "frequencies_at_zone_boundary_cm-1": {"Z": [-19, -19, 88, 88, 99, 99, 114, 124, 199, 201, 201, 308, 308, 317, 326, 362, 362, 412, 412, 537, 635, 635, 790, 862], "A": [21, 21, 116, 122, 122, 140, 190, 190, 237, 237, 282, 285, 285, 313, 393, 393, 443, 471, 471, 473, 653, 685, 770, 800], "M": [43, 43, 85, 85, 105, 143, 187, 187, 238, 238, 283, 309, 309, 329, 380, 380, 443, 473, 474, 474, 654, 692, 769, 791], "R": [87, 90, 96, 99, 126, 158, 168, 180, 206, 251, 299, 308, 347, 365, 393, 394, 426, 477, 540, 553, 617, 653, 735, 784], "X": [88, 96, 99, 106, 152, 159, 168, 178, 204, 251, 271, 307, 339, 364, 393, 401, 435, 483, 540, 552, 621, 669, 730, 767]}, "dispersion_cm-1": {"(ζ, 0, 0)": {"ζ = 0": [0, 0, 0, 65, 107, 116, 121, 134, 169, 204, 207, 300, 301, 312, 314, 365, 365, 411, 542, 633, 634, 680, 689, 816], "ζ = 1/8*": [34, 47, 66, 76, 110, 119, 119, 152, 174, 210, 221, 302, 304, 313, 327, 368, 379, 422, 528, 629, 635, 680, 694, 810], "ζ = 1/4*": [68, 70, 96, 96, 123, 135, 137, 163, 201, 225, 247, 300, 309, 330, 363, 376, 409, 454, 500, 614, 633, 678, 707, 795], "ζ = 3/8*": [82, 89, 100, 103, 145, 153, 157, 170, 213, 243, 263, 309, 322, 354, 388, 394, 431, 482, 498, 586, 625, 672, 722, 777], "ζ = 1/2": [88, 96, 99, 106, 152, 159, 168, 178, 204, 251, 271, 307, 339, 364, 393, 401, 435, 483, 540, 552, 621, 669, 730, 767]}, "(ζ, ζ, 0)": {"ζ = 0": [0, 0, 0, 65, 107, 116, 121, 134, 169, 204, 207, 300, 301, 312, 314, 365, 365, 411, 542, 633, 634, 680, 689, 816], "ζ = 1/8*": [30, 48, 67, 91, 112, 128, 129, 158, 184, 223, 229, 294, 304, 313, 330, 380, 387, 431, 517, 613, 643, 686, 701, 805], "ζ = 1/4": [55, 68, 83, 107, 118, 141, 155, 166, 232, 254, 272, 274, 303, 336, 359, 417, 418, 456, 474, 557, 648, 696, 733, 790], "ζ = 3/8*": [51, 79, 81, 104, 112, 138, 176, 179, 239, 242, 293, 299, 300, 349, 362, 415, 454, 455, 460, 495, 651, 694, 760, 787], "ζ = 1/2": [43, 43, 85, 85, 105, 143, 187, 187, 238, 238, 283, 309, 309, 329, 380, 380, 443, 473, 474, 474, 654, 692, 769, 791]}, "(0, 0, ζ)": {"ζ = 0": [0, 0, 0, 65, 65, 116, 116, 169, 204, 204, 212, 300, 300, 312, 314, 365, 365, 411, 411, 545, 634, 634, 787, 862], "ζ = 1/8*": [-9, -9, 31, 68, 68, 114, 114, 167, 204, 204, 209, 301, 301, 314, 314, 365, 365, 411, 411, 544, 634, 634, 788, 862], "ζ = 1/4*": [-15, -15, 62, 74, 74, 110, 110, 159, 203, 203, 204, 304, 304, 315, 319, 364, 364, 411, 411, 541, 635, 635, 789, 862], "ζ = 3/8*": [-18, -18, 82, 82, 91, 104, 104, 142, 200, 202, 202, 307, 307, 316, 324, 362, 362, 412, 412, 539, 635, 635, 789, 862], "ζ = 1/2": [-19, -19, 88, 88, 99, 99, 114, 124, 199, 201, 201, 308, 308, 317, 326, 362, 362, 412, 412, 537, 635, 635, 790, 862]}}, "density_of_states": {"bin_width_cm-1": 50, "percent_of_modes": [2, 11, 13, 8, 8, 7, 8, 8, 6, 7, 3, 2, 4, 4, 3, 5, 1, 0], "percent_imaginary": "<0.1"}, "mean_frequency_cm-1": null, "zero_point_energy_meV_per_atom": null, "vibrational_entropy_J_per_K_mol_atoms": null, "isochoric_heat_capacity_J_per_K_mol_atoms": null}, "structure": {"cell": {"a": 3.898, "c": 7.773}, "sites": [["Ba", "1a", 0, 0, 0], ["Ca", "1b", 0.5, 0.5, 0.3236], ["Ti", "1a", 0, 0, 0.5742], ["Ti", "1b", 0.5, 0.5, 0.744], ["N", "1a", 0, 0, 0.3398], ["N", "1b", 0.5, 0.5, 0.979], ["N", "2c", 0.5, 0, 0.6577]], "relaxed_in": "r²SCAN", "starting_structure": "a calculated one from the Open Quantum Materials Database"}, "ground_state": {"method": "r²SCAN", "program": "our DFT code", "energy_above_hull_meV_per_atom": 49, "magnetic_order": "none"}, "notes_on_the_results": {"notes": ["There are imaginary modes at 1 of the 8 wavevectors that were calculated. The lowest calculated mode is 19i cm⁻¹ at Z. It has 33% of its kinetic energy on Ba, 24% on Ca, 23% on N and 21% on Ti, and moves the atoms mostly perpendicular to c. N moves furthest. So the crystal would probably distort at 0 K, unless zero-point motion prevents it. Heat can make such a structure stable, which harmonic phonons can't show.", "The sums over the modes don't count as values, since they need every mode to be real. With every imaginary mode taken as a real one of the same size, the sums over the zone give a mean frequency of 338 cm⁻¹, a zero-point energy of 62.9 meV per atom, and at 298 K an entropy of 22.2 and a heat capacity of 19.4 J/(K·mol of atoms).", "The remaining notes are on the crystal's structure and ground state.", "At its size, the gap in r²SCAN is typically 20 to 40% too narrow, by our tests, and can be under half the real one."]}, "run_times": {"this_property": ["Our DFT code, r²SCAN single point, 15 runs (8 atoms, 256 k-points): 18 to 34 s each on 4 vCPUs (Intel Xeon), summing to 7.9 min.", "Our DFT code, r²SCAN single point, 47 runs: from 10 s (16 atoms, 128 k-points) to 58 s (32 atoms, 64 k-points) on 16 vCPUs, summing to 24 min.", "Our DFT code, r²SCAN DFPT permittivity and Born charges with their ground state (8 atoms, 192 k-points, further k-points of its own for the field's response): 14 s on 16 vCPUs (AMD EPYC).", "phonopy, phonon spectrum and thermal properties from given force constants (8 atoms): 2 s on 4 vCPUs (AMD EPYC).", "phonopy, phonon density of states from given force constants (8 atoms): 2 s on 4 vCPUs (AMD EPYC).", "phonopy, phonon dispersion from given force constants (8 atoms): 1 s on 4 vCPUs (AMD EPYC).", "Together these used 7.0 vCPU-hours."]}}